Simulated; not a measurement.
{"formula": "CaIrAl4Si2", "space_group": "P4/mmm", "property": "relaxed structure and formation energy", "method": {"name": "r²SCAN", "program": "dft", "known_error": "On alloys and other crystals with few anions or none in our tests, it missed measured formation enthalpies by 0.05 eV per atom and volumes by 1.5% on average. Its competing phases and elements may have used any of our builds. Put on one zero, their energies agreed within 0.13 meV per atom in nine of ten, but about one magnetic run in fifty ended in another state."}, "notes": ["A learned potential took the relaxation's first steps, and DFT finished it. No distortion of lower symmetry was looked for, except any that an order of spins or orbitals brings, so the crystal may be unstable against one.", "The values with spin–orbit coupling rest on a further run, with no atom moved. All the others leave it out.", "The hull is built from a list of measured and predicted phases of these elements, in the same method. Most of those were relaxed by a learned potential and then loosely by DFT, which in a few left the potential's cell as it was.", "In our tests the cohesive energies of 22 transition metals missed by 0.4 eV per atom on average, and a compound carries its elements' errors in proportion.", "The states at the Fermi level are averaged over about 0.1 eV.", "The formation energy is relative to fcc Ca, fcc Ir, fcc Al and diamond Si.", "Our list of phases has no other structure of this formula, so none was compared."], "structure": {"cell": {"a": 4.139, "c": 8.381}, "sites": [["Ca", "1a", 0, 0, 0], ["Ir", "1b", 0, 0, 0.5], ["Al", "4i", 0, 0.5, 0.3319], ["Si", "2h", 0.5, 0.5, 0.1408]], "relaxed_in": "r²SCAN", "before_relaxation": {"source": "a calculated one, made by putting other elements into a structure from the Materials Project or the Crystallography Open Database and relaxing it with the learned potential PET-OMat", "space_group": "P4/mmm", "cell": {"a": 4.175, "c": 8.416}, "sites": [["Ca", "1a", 0, 0, 0], ["Ir", "1b", 0, 0, 0.5], ["Al", "4i", 0, 0.5, 0.3318], ["Si", "2h", 0.5, 0.5, 0.1409]]}}, "values": {"formation_energy_eV_per_atom": -0.598, "energy_above_hull_meV_per_atom": 0, "cohesive_energy_eV_per_atom": 4.71, "band_gap_eV": 0.0, "states_at_fermi_level_per_eV_per_atom": 0.18, "unenhanced_sommerfeld_coefficient_mJ_per_K2_per_mol_of_atoms": 0.42, "density_g_per_cm3": 4.59, "volume_Å3_per_atom": 17.94, "magnetic_order": "none", "formation_energy_with_spin_orbit_eV_per_atom": -0.594, "band_gap_with_spin_orbit_eV": 0.0, "states_at_fermi_level_with_spin_orbit_per_eV_per_atom": 0.18, "dimensions_of_bonding": 3, "is_polar": false, "nearest_neighbours_Å": {"Si–Si": 2.36, "Ir–Al": 2.5, "Ca–Si": 3.16}, "neighbours": {"Ca": "8 Si at 3.16 Å and 8 Al at 3.47 Å", "Ir": "8 Al at 2.50 Å [cube]", "Al": "2 Ir at 2.50 Å, 2 Si at 2.62 Å, 5 Al (1 at 2.82 and 4 at 2.93 Å) and 2 Ca at 3.47 Å", "Si": "1 Si at 2.36 Å, 4 Al at 2.62 Å and 4 Ca at 3.16 Å"}, "lowest_mixture_of_other_formulas": [{"formula": "Ir8Al21", "space_group": "I4_1/a", "share_of_atoms": 0.453, "formation_energy_eV_per_atom": -0.795, "structure_is_by_analogy": true}, {"formula": "CaAl2Si2", "space_group": "P-3m1", "share_of_atoms": 0.43, "formation_energy_eV_per_atom": -0.356, "structure_is_from": "the Materials Project"}, {"formula": "CaSi2", "space_group": "R-3m", "share_of_atoms": 0.117, "formation_energy_eV_per_atom": -0.431, "structure_is_from": "the Materials Project"}], "energy_above_that_mixture_meV_per_atom": -34}, "notes_on_the_results": {"notes": ["The relaxed crystal is itself among the listed phases, one from our own calculations.", "No moments survive from a start with parallel spins."]}, "run_times": {"relaxation_and_ground_state": ["r²SCAN single point, 4 runs (8 atoms): from 4 s (64 k-points, spin-polarised) to 13 s (216 k-points, spin-polarised, light settings) on 4 vCPUs, summing to 30 s.", "r²SCAN relaxation (8 atoms, 294 k-points, 6 steps): 19 s on 4 vCPUs (Intel Xeon Platinum 8259CL).", "r²SCAN single point with band energies (8 atoms, 294 k-points, bands at 160 k-points): 18 s on 4 vCPUs (Intel Xeon Platinum 8375C).", "r²SCAN single point with density of states (8 atoms, 128 k-points, 1,024-point k-mesh for the density of states): 16 s on 4 vCPUs (Intel Xeon Platinum 8259CL).", "r²SCAN+SOC single point with density of states (8 atoms, 128 k-points, 1,024-point k-mesh for the density of states): 30 s on 4 vCPUs (Intel Xeon Platinum 8488C).", "Together these used 7.5 vCPU-minutes."]}}